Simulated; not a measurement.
{"formula": "KClO4", "space_group": "Pnma", "property": "the electronic and static permittivities, Born charges and optical vibrations at Γ", "method": {"name": "the dielectric response, starting from the crystal as relaxed in RPBE", "program": "our DFT code", "run_in": "RPBE", "as_run": ["Our DFT code calculated the response to a field and the vibrations at Γ by perturbation theory in RPBE, for the relaxed crystal."], "by_quantity": ["birefringence: RPBE, of the electrons alone, at long wavelengths; in size", "refractive index: RPBE, of the electrons alone, at long wavelengths"], "in_general": "Perturbation theory gives the electronic permittivity and, except in most magnets, the Born charges. Where it can't take the ground state's functional, another stands in. Harmonic vibrations give the ions' part. Against measurements, r²SCAN's electronic permittivity was typically 5% off (HSE06's 2%), at worst 31% high or 66% low, and the top frequency 3%. Across 120 crystals, r²SCAN's static permittivity was typically 4% off below 20, and 21% above. Our DFT code gives the electrons' response and force constants. A repeat uses VASP. Our own scripts take slopes where runs give only forces or Berry phases, impose symmetry and sum rules, find the modes, and apply Gonze and Lee's formulas."}, "notes": ["Our DFT code calculated the response to a field and the vibrations at Γ by perturbation theory in RPBE, for the relaxed crystal."], "caution": "Some of these results are doubtful; see the notes after them.", "structure": {"cell": {"a": 9.631, "b": 5.969, "c": 7.75}, "sites": [["K", "4c", 0.1786, 0.25, 0.1669], ["Cl", "4c", 0.0696, 0.25, 0.6954], ["O", "4c", 0.1787, 0.25, 0.5624], ["O", "4c", 0.4317, 0.25, 0.8838], ["O", "8d", 0.0856, 0.0484, 0.8052]], "relaxed_in": "RPBE", "starting_structure": "a measured one from the Crystallography Open Database"}, "values": {"electronic_permittivity": 2.01, "static_permittivity": null, "refractive_index": 1.418, "birefringence": 0.005, "lowest_optical_vibration_at_Γ_in_cm⁻¹": 29, "highest_vibration_at_Γ_without_the_longitudinal_shift_in_cm⁻¹": 1119, "highest_vibration_at_Γ_with_the_longitudinal_shift_in_cm⁻¹": 1125}, "notes_on_the_results": {"notes": ["Electronic permittivity ε∞, with the ions held: 2.01 along a, 2.02 along b and 2.01 along c, with a mean of 2.01. Well below the gap and above the vibrations, the mean gives a refractive index of 1.418, and the birefringence is 0.005.", "Born charges in e, as means over directions: K +1.23, Cl +2.98, O1 −1.04 (principal values −1.76, −0.69 and −0.68), O2 −1.00 (principal values −1.74, −0.65 and −0.61), O3 −1.09 (principal values −1.85, −0.72 and −0.69).", "The static permittivity is too unsure to count as a result. A polar vibration, at 29 cm⁻¹, is too near zero to tell whether the crystal would distort, since for such a vibration a real frequency under 29 cm⁻¹ can't be told from an imaginary one. As calculated, the static permittivity would be 8.32 along a, 16.1 along b and 8.13 along c, with a mean of 10.8. The polar vibrations' mean frequency, weighted by what each adds and taken over inverse squares, is only roughly 41 cm⁻¹.", "Optical vibrations at Γ, without the longitudinal shift, run from 29 to 1119 cm⁻¹, and number 69. The lowest one's kinetic energy is 71% O and 26% K, and the highest one's 55% O and 45% Cl. With the field that a long polar wave brings, the highest frequency in any direction is 1125 cm⁻¹."], "on_the_method": {"caveats": ["The static permittivity is too unsure to count as a result. A polar vibration, at 29 cm⁻¹, is too near zero to tell whether the crystal would distort, since for such a vibration a real frequency under 29 cm⁻¹ can't be told from an imaginary one."]}}, "run_times": {"this_calculation": ["Our DFT code, RPBE DFPT Γ-point phonons, permittivity and Born charges with their ground state (24 atoms, 24 k-points, 24-point k-mesh for the density and further k-points of its own for the field's response): 84 s on 16 vCPUs (Intel Xeon)."]}}